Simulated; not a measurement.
{"formula": "BaCl2·H2O", "space_group": "Pnma", "property": "point defect", "of": {"defect": "Cl vacancy", "site": ["Cl", "4c", 0.3967, 0.25, 0.377]}, "method": {"name": "DD-RSH-CAM supercell at one k-point, with the atoms held where r²SCAN left them after a search in PBEsol, and corrected for its size", "program": "VASP 6.6.1, with our DFT code for the band gap and the permittivities, and pydefect 0.10.1 for the correction", "known_error": "Seven anion vacancies' levels were 0.2 eV from measured ones on average."}, "notes": ["Only the nearest neighbours are listed, so longer bonds may be left out.", "The remaining notes are on the crystal's structure and ground state.", "The gap in r²SCAN is typically 20 to 30% too narrow, by our tests."], "caution": "Some of these results are doubtful; see the notes after them.", "values": {"host_band_gap_eV": 8.63, "stable_charges": [1, 0, -1], "transition_levels": [{"charges": "+1/0", "above_valence_band_eV": 6.62, "below_conduction_band_eV": 2.01}, {"charges": "0/-1", "above_valence_band_eV": 7.43, "below_conduction_band_eV": 1.19}]}, "structure": {"cell": {"a": 11, "b": 4.515, "c": 9.124}, "sites": [["Ba", "4c", 0.1916, 0.25, 0.1013], ["O", "4c", 0.1535, 0.25, 0.5912], ["H", "4c", 0.0824, 0.25, 0.6551], ["H", "4c", 0.1185, 0.25, 0.494], ["Cl", "4c", 0.3783, 0.25, 0.8297], ["Cl", "4c", 0.3967, 0.25, 0.377]], "relaxed_in": "r²SCAN", "starting_structure": "a calculated one from the Materials Project"}, "ground_state": {"method": "r²SCAN", "program": "our DFT code", "energy_above_hull_meV_per_atom": 1, "magnetic_order": "none"}, "notes_on_the_results": {"notes": ["Charges from +1 to −1 were calculated, in a supercell of 72 atoms whose images lie 10.2 Å apart. There, at one mean-value k-point, away from Γ, VASP relaxed eight defect structures with PBEsol, and then, with r²SCAN, the best at each charge that the defect held. A relaxation stops, often at its first step in the second functional, once it is predicted to gain under 4 meV more in the first or 8 meV in the second, and that gain is counted. One that runs out of steps may have up to 50 meV left. The size correction (after Kumagai and Oba) uses a static permittivity of 7.0 to 11.5 by axis. Of two sites it is on the one that is lowest at a charge of +1, by 0.07 eV in PBEsol. Its other charges were started only there, and on another site its levels may differ.", "VASP then ran DD-RSH-CAM on three of the defect's structures and on the perfect cell, with the atoms held. Those are the states that were stable in r²SCAN or might become so, and the hybrid hasn't tested any other charge. The valence-band top is the perfect cell's highest level, moved by r²SCAN's step from its k-point to the true top, and the gap of 8.6 eV is DD-RSH-CAM's by our DFT code. DD-RSH-CAM's share of exact exchange falls from 100% at short range to 36% at long range, which is the inverse of the crystal's electronic permittivity, and is half way between at 0.4 Å.", "As the Fermi level rises through the gap, the defect's charge goes from +1 to 0, then −1. (+1/0) lies 6.62 eV above the valence-band top and 2.01 eV below the conduction-band bottom. (0/−1) lies 7.43 eV above the valence-band top and 1.19 eV below the conduction-band bottom.", "Counting from the valence-band top, the study from r²SCAN's energies, in HSE06's gap of 6.6 eV, has (+1/0) at 5.19 eV; (0/−1) at 5.94 eV. That puts (+1/0) 1.42 eV and (0/−1) 0.68 eV below HSE06's conduction-band bottom.", "At a charge of +1, its 3 nearest H (at first 3.04 to 3.24 Å away) move by under 0.05 Å on average, its 4 nearest Ba (at first 3.20 to 3.38 Å away) move by 0.1 to 0.4 Å outwards, and its 3 nearest O (at first 3.31 to 3.49 Å away) move about 0.05 Å inwards. At a charge of 0, with one unpaired electron and 73% of the atoms' spin on four Ba, its 3 nearest H (at first 3.04 to 3.24 Å away) move by under 0.05 Å on average, its 4 nearest Ba (at first 3.20 to 3.38 Å away) move about 0.05 Å outwards, and its 3 nearest O (at first 3.31 to 3.49 Å away) move by under 0.05 Å on average. At a charge of −1, one H atom nearby moves 1.2 Å towards the site, and then has 1 O at 1.01 Å, while 3 other H atoms move 1.0 to 1.1 Å towards the site.", "At a charge of −1, DD-RSH-CAM leaves a force of 1.2 eV/Å, net of any in the perfect cell, on an atom, so that state might gain up to some tenths of an eV by relaxing.", "In the study in r²SCAN, the last electron at a charge of −1 is bound hardly more deeply, if at all, than one that traps itself in the perfect crystal, which gains 0.91 eV with its self-interaction avoided. So it may belong or pass to the host, and that charge may not be stable. In our tests on nine oxides of Zn, Cd or main-group metals, DD-RSH-CAM's gap was always wider than the measured one, by 0.7 eV on average. So this gap may be too wide, and levels may lie nearer one edge or both than is given."]}, "run_times": {"this_property": ["Our DFT code, r²SCAN DFPT permittivity and Born charges with their ground state (24 atoms, 24 k-points, further k-points of its own for the field's response): 16 s on 16 vCPUs (AMD EPYC).", "Our DFT code, RPA@r²SCAN dielectric matrix at one q-point with its ground state (24 atoms, 2 k-points, 1,890 empty bands, 150 eV screening cutoff): 90 s on 16 vCPUs (AMD EPYC).", "Our DFT code, DD-RSH-CAM single point (24 atoms, 12 k-points): 78 s on 16 vCPUs (AMD EPYC).", "Our DFT code, DD-RSH-CAM's screened stand-in single point with band energies (24 atoms, 12 k-points, bands at 2 k-points): 1.7 min on 16 vCPUs (Intel Xeon).", "Our DFT code, r²SCAN single point (24 atoms, 24 k-points): 13 s on 4 vCPUs (AMD EPYC).", "Our DFT code, HSE06 single point with band energies (24 atoms, 12 k-points, bands at 2 k-points): 88 s on 16 vCPUs (AMD EPYC).", "Our DFT code, r²SCAN single point with band energies (24 atoms, 48 k-points, bands at 4 k-points): 22 s on 4 vCPUs (AMD EPYC).", "Our DFT code, r²SCAN DFPT Γ-point phonons, permittivity and Born charges with their ground state (24 atoms, 24 k-points, further k-points of its own for the field's response): 49 s on 16 vCPUs (AMD EPYC).", "pydefect, finite-size charge corrections, 9 runs: 2 s each on 4 vCPUs (AMD EPYC), summing to 18 s.", "Its runs, timed or not, include those on the perfect crystal, and the semilocal search for the defect's structures."]}}